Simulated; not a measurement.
{"conductor": "MoSi2 (C11b)", "fault": "stacking fault on (1 1 0), with the vector 1/4[1 -1 1]", "series": ["Planar faults in MoSi2 (C11b)", "The stacking fault on (1 1 0), with the vector 1/4[1 -1 1], in C11b conductors"], "method_of_the_energies": "Plane-wave PAW DFT in our DFT code, at 0 K, without vibrations or spin–orbit coupling. The periodic cell has 54 atoms, and two faults about 20 Å apart, which an inversion makes alike. r²SCAN relaxed its atoms (to 0.015 eV/Å, on a coarser mesh, and without the program's test for saddles) and its third vector. The energies are single points on a mesh of 688 k-points in the whole zone, in 2 layers along the normal, with a Gaussian smearing of 0.15 eV extrapolated to none, and with the search for lower electronic states on. Those in PBEsol and RPBE are on r²SCAN's structures, scaled evenly to each method's own bulk volume. The plane waves fade out smoothly around 450 eV in r²SCAN, 450 eV in PBEsol and 450 eV in RPBE. The fault's energy is the excess over the perfect crystal, on the same k-points in the plane, so that much of their error cancels.", "method_of_the_resistance": "Landauer transmission at zero bias between two semi-infinite perfect crystals, from plane-wave PAW DFT in our DFT code, in r²SCAN, PBEsol and LAK (the meta-GGA of Lebeda, Aschebrock and Kümmel), all on one structure. The junction's potential comes from a slab of 96 atoms, with about 25 Å or more of each crystal, k-points that span 38 Å or more, a Gaussian smearing of 0.1 eV and no search for lower electronic states. The program then solved that slab again with Fermi–Dirac occupations at 300 K, on k-points that it chose for an error of 2% in the resistance (1024 inequivalent ones in r²SCAN, where the table of runs counts the first run's). Each crystal's potential comes from a bulk run of its own. The plane waves fade out smoothly around 450 eV in r²SCAN, 300 eV in PBEsol and 570 eV in LAK. The conductance per area, G, is averaged over the electrons' energies at 300 K, with the atoms at rest, and is summed over 764 inequivalent k-points in r²SCAN, which the program refined. With G₁ and G₂ the perfect crystals' ballistic conductances, the specific resistance is 1/G − (1/G₁ + 1/G₂)/2, a formula that takes the arriving electrons' directions to be randomised. 1 fΩ m² is 10⁻¹⁵ Ω m². The junction is one fault of the periodic cell, cut midway to the next on each side, and not relaxed again.", "structure_found_by": "The crystal above a plane was moved by the vector. r²SCAN relaxed that from a shaken start, in its smallest repeat. So it's the sharp fault, with no search for a wider or rebuilt one.", "tests": "For four faults in Cu, Ru and NiAl, a cell about 1.5 times as long, on finer meshes, changed the energy by under 1% and the resistance by under 3%. On 15 ordered grain boundaries in 11 conductors, 25 Å of each crystal in the slab changed the resistance by at most 0.5%. As a second code, SIESTA with TBtrans repeated 21 of our smaller general boundaries and faults in PBEsol, on the same structures and by the same formula. Of those, 9 had guests, and all were drawn at random. Our DFT code's whole resistance differed from SIESTA's by a median 0.9%, and by at most 19%.", "lab_check": "We found no usable measurement of the resistance of a boundary or fault in such a compound. On elemental metals' clean boundaries this method missed its lab check, as in earlier studies, since real polycrystals resisted up to several times as much. These energies haven't been compared with measurements.", "geometry": {"r²SCAN_lattice_constants_A": [3.202, 3.202, 7.818], "further_slide_as_it_relaxed_A": 0.0}, "doubts": ["Some of these results are doubtful; see the notes after them."], "energy_J_m2": {"r²SCAN": 0.326, "PBEsol": 0.293, "RPBE": 0.286}, "resistance": {"r²SCAN": {"specific_resistance_fOhm_m2": 44.4, "conductance_per_fOhm_m2": 0.01878, "perfect_crystal's_ballistic_conductance_per_fOhm_m2": 0.114, "percent_of_channels_reflected": 83.5, "program's_estimate_of_the_k_sum's_error_in_the_conductance_percent": 1.7}, "PBEsol": {"specific_resistance_fOhm_m2": 36.7, "conductance_per_fOhm_m2": 0.02224, "perfect_crystal's_ballistic_conductance_per_fOhm_m2": 0.121, "percent_of_channels_reflected": 81.7, "program's_estimate_of_the_k_sum's_error_in_the_conductance_percent": 1.6}, "LAK": {"specific_resistance_fOhm_m2": 54.7, "conductance_per_fOhm_m2": 0.01556, "perfect_crystal's_ballistic_conductance_per_fOhm_m2": 0.105, "percent_of_channels_reflected": 85.2, "program's_estimate_of_the_k_sum's_error_in_the_conductance_percent": 1.7}}, "its_range_across_methods_as_percent_of_their_mean": 39.7, "resistivity_that_one_such_fault_across_a_line_every_10_nm_would_add_uOhm_cm": {"r²SCAN": 444, "PBEsol": 367, "LAK": 547}, "copper_by_the_same_methods": {"of": "the mean of six asymmetric high-angle grain boundaries", "specific_resistance_fOhm_m2": {"r²SCAN": 0.185, "PBEsol": 0.184, "LAK": 0.19}, "this_one's_over_that": {"r²SCAN": 240, "PBEsol": 200, "LAK": 290}}, "the_fault": {"about": "In r²SCAN, against the perfect crystal with as many atoms. An atom is disturbed if its dozen or so nearest neighbours lie, as a root mean square, over 0.26 Å from their places on either side, where one of the wrong element counts as missing.", "repeat's_area_A2": 17.7, "excess_volume_A3_per_A2": -0.08, "disturbed_atoms_per_nm2": 33.9, "thickness_of_their_layer_A": 2.2, "change_in_pairs_within_2.92_A_per_nm2": {"Si–Si": 0.0, "Si–Mo": 0.0, "Mo–Mo": 0.0}, "shortest_distances_A": {"Si–Si": {"here": 2.57, "in_the_bulk": 2.58}, "Si–Mo": {"here": 2.57, "in_the_bulk": 2.6}, "Mo–Mo": {"here": 3.16, "in_the_bulk": 3.2}}, "roomiest_hole's_distance_to_its_atoms_A": {"here": 1.74, "in_the_bulk": 1.73}}, "structure": {"repeat_in_the_plane_A": [[4.5174, 0.0, 0.0], [2.248, 3.9183, 0.0]], "lower_crystal": {"fills_the_heights_below_A": -1.132, "vectors_A": [[-2.248, -3.9183, 0.0], [4.5174, 0.0, 0.0], [-1.1347, 1.9592, 2.264]], "atoms_A": [["Mo", 6.765, 3.918, 0.0], ["Si", 4.497, 2.604, 0.0], ["Si", 2.268, 1.314, 0.0]]}, "atoms_between_A": [["Si", 2.269, 1.314, 0.0], ["Mo", 0.0, 0.0, 0.0], ["Si", 4.496, 2.604, 0.0], ["Si", 1.112, 0.644, 2.264], ["Si", 5.651, 3.273, 2.264], ["Mo", 3.381, 1.959, 2.266], ["Si", 4.493, 2.602, 4.528], ["Si", 2.269, 1.314, 4.527], ["Mo", -0.002, -0.001, 4.533], ["Si", 1.109, 0.647, 6.791], ["Si", 5.652, 3.27, 6.791], ["Mo", 3.381, 1.959, 6.802], ["Si", 4.525, 2.606, 9.041], ["Si", 2.237, 1.312, 9.041], ["Mo", -0.002, 0.0, 9.043], ["Mo", 2.257, 0.0, 11.255], ["Si", 2.266, 2.606, 11.257], ["Si", 4.496, 1.312, 11.257], ["Mo", 1.123, 1.959, 13.497], ["Si", 3.369, 0.647, 13.508], ["Si", 3.394, 3.271, 13.508], ["Mo", 2.257, 0.001, 15.765], ["Si", 2.235, 2.603, 15.771], ["Si", 4.528, 1.316, 15.771], ["Mo", 1.123, 1.96, 18.032], ["Si", 3.37, 0.645, 18.034], ["Si", 3.393, 3.274, 18.034], ["Mo", 2.259, 0.0, 20.298], ["Si", 2.238, 2.604, 20.298], ["Si", 4.527, 1.314, 20.298]], "upper_crystal": {"fills_the_heights_above_A": 21.43, "vectors_A": [[-2.248, -3.9183, 0.0], [4.5174, 0.0, 0.0], [-1.1347, 1.9592, 2.264]], "atoms_A": [["Mo", 2.259, 0.0, 20.298], ["Si", -0.01, -1.314, 20.298], ["Si", -2.238, -2.605, 20.298]]}}, "notes_on_the_results": {"doubts": ["In r²SCAN, PBEsol and LAK: a crystal has few channels. "]}, "run_times": ["r²SCAN relaxation of the bulk, in our DFT code (3 atoms): 53 s on 16 vCPUs (AMD EPYC).", "r²SCAN relaxation of the faulted cell, in our DFT code (54 atoms): 53 s on 16 vCPUs (AMD EPYC).", "r²SCAN single points of the grains' perfect crystals, in our DFT code, 2 runs (3 atoms): 9 to 13 s each on one H200.", "r²SCAN single point of the bicrystal, in our DFT code (54 atoms): 292 s on 32 vCPUs (AMD EPYC).", "PBEsol relaxation of the bulk, in our DFT code (3 atoms): 36 s on 16 vCPUs (AMD EPYC).", "PBEsol single point of the bicrystal, in our DFT code (54 atoms): 191 s on 32 vCPUs (AMD EPYC).", "PBEsol single points of the grains' perfect crystals, in our DFT code (3 atoms): 16 s on one H200.", "RPBE relaxation of the bulk, in our DFT code (3 atoms): 35 s on 16 vCPUs (AMD EPYC).", "RPBE single point of the bicrystal, in our DFT code (54 atoms): 189 s on 32 vCPUs (AMD EPYC).", "RPBE single points of the grains' perfect crystals, in our DFT code (3 atoms): 12 s on one H200.", "r²SCAN transmission in our DFT code (96 atoms): 279 s on one H200.", "PBEsol transmission in our DFT code (96 atoms): 107 s on one H200.", "LAK transmission in our DFT code (96 atoms): 1,041 s on one H200."]}